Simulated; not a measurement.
{"formula": "CaTeO4", "space_group": "Pbcn", "property": "large polarons", "method": {"name": "r²SCAN, by Fröhlich's model and Feynman's solution of it, from the band masses, the Born charges and the vibrations at Γ", "program": "dft", "known_error": "In our tests on six simple semiconductors and halides, the electrons' coupling lay within 20% of the value that follows from measurements in five (listed by Devreese, arXiv:cond-mat/0004497) and was half of it in CuCl (whose measured phonon we took from memory), and holes, edges of d or f bands and compounds of Pb, Bi or Po weren't tested."}, "notes": ["Spin–orbit coupling is left out. Where an edge is made of the levels of Te, other than s levels, it can change that carrier's mass severalfold, and the other values change with the mass.", "Masses are in electron masses, at the polar phonons' energy from each band edge, and α is the Fröhlich coupling. The model leaves out short-range forces, which can trap a carrier whatever its α.", "The remaining notes are on the crystal's structure and ground state.", "The gap in r²SCAN is typically 20 to 30% too narrow, by our tests."], "caution": "The crystal's structure or ground state is in some doubt; see the notes after the results.", "structure": {"cell": {"a": 5.233, "b": 12.689, "c": 5.005}, "sites": [["Ca", "4c", 0, 0.1697, 0.25], ["Te", "4c", 0, 0.4278, 0.25], ["O", "8d", 0.2021, 0.4559, 0.572], ["O", "8d", 0.2198, 0.327, 0.1159]], "relaxed_in": "r²SCAN", "starting_structure": "a calculated one from the Materials Project"}, "values": {"electron_frohlich_coupling": 2.24, "electron_polaron_binding_meV": 143, "electron_polaron_mass_m_e": 0.91, "hole_frohlich_coupling": 7.26, "hole_polaron_binding_meV": null, "hole_polaron_mass_m_e": null, "mean_longitudinal_polar_phonon_meV": 62}, "ground_state": {"method": "r²SCAN", "program": "dft", "energy_above_hull_meV_per_atom": 0, "magnetic_order": "none"}, "notes_on_the_results": {"notes": ["ε∞ is 3.26 and ε₀ is 9.09, and 1/ε∞ − 1/ε₀, as a mean over directions, is 0.195. The longitudinal polar modes that screen most lie between 33 and 98 meV.", "Electrons, at Γ: the conductivity mass is 0.58, and α uses ⟨√m⟩² = 0.57. Summed over the polar modes, α is 2.24, and with a mean phonon of 62 meV the length √(ħ/2mω) is 10.4 Å. The polaron is bound by 143 meV, and its mass is 0.91.", "Holes, at Γ: the conductivity mass is 5.4, and α uses ⟨√m⟩² = 6.2. Summed over the polar modes, α is 7.26, and with a mean phonon of 63 meV the length √(ħ/2mω) is 3.1 Å. The polaron is bound by 536 meV, and its mass is 140. With the band's anisotropy, the coupling adds to the polaron's mass, to first order, as α = 9.22 would in a round band. By direction and band, the masses run from about 1.7 to 18 or more, so one mass stands for them only roughly. The polaron's binding and mass count as no value, since so strongly coupled a carrier may well trap itself and hop, which a large polaron's model doesn't describe.", "Each band within 0.12 eV of an edge is calculated out to 0.4 Å⁻¹ from it, and interpolated smoothly between the calculated directions. The conductivity mass is from the carriers' mean squared speed in those bands, by Boltzmann's weights. Their kT is set to two fifths of the phonons' energy, so that a parabolic band's current would be carried at that energy.", "For the coupling and the range of masses, a band is taken as a parabola in each direction, which understates α and the polaron's mass where it flattens further out. Where it doesn't reach the phonons' energy, the parabola is fitted where it comes nearest to that, and is rough. In the coupling, a split-off band counts by its Boltzmann factor at 300 K, or is left out if it's over 0.04 eV away and flat in some direction. A polaron's mass is the conductivity mass times the factor that Feynman's whole solution gives for the ellipsoid that best fits its band.", "The remaining notes are on the crystal's structure and ground state.", "Learned potentials relaxed some other structures of this formula and put them higher, and DFT didn't calculate them, so one may still be lower."]}, "run_times": {"this_property": ["r²SCAN DFPT Γ-point phonons, permittivity and Born charges with their ground state (24 atoms, 32 k-points, further k-points of its own for the field's response): 62 s on 16 vCPUs (AMD EPYC).", "r²SCAN single point with band energies (24 atoms, 32 k-points, bands at 56 k-points): 18 s on 16 vCPUs (AMD EPYC).", "Together these used 21 vCPU-minutes."]}}